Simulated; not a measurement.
{"formula": "HfTi3Al3", "space_group": "P6_3/m", "property": "electric field gradients and quadrupole couplings", "method": {"name": "r²SCAN", "program": "dft", "known_error": "In our tests on 74 crystals, 83 quadrupole couplings of various elements lay typically 10% from the measured ones, and within 25% four times in five, though small ones can be far off."}, "notes": ["The gradients are for atoms at rest. Vzz is the tensor's principal value of largest size. A coupling is the size of eQVzz/h, for the isotope's tabulated quadrupole moment Q (Stone, IAEA, INDC(NDS)-0833, 2021).", "Spin–orbit coupling is left out, which can move the gradients at and beside Hf. In our tests it moved some heavy elements' by next to nothing, and Bi's in Bi₂Se₃ by over half."], "caution": "Some of these results are doubtful; see the notes after them.", "values": {"sites": {"Hf": {"Vzz_1e21_V_per_m2": 16.4, "asymmetry": 0.0, "isotope": "177Hf", "quadrupole_coupling_size_MHz": 1333, "highest_NQR_line_MHz": 286}, "Ti": {"Vzz_1e21_V_per_m2": -2.48, "asymmetry": 0.04, "isotope": "49Ti", "quadrupole_coupling_size_MHz": 14.8, "highest_NQR_line_MHz": 3.18}, "Al": {"Vzz_1e21_V_per_m2": 1.54, "asymmetry": 0.63, "Vzz_axis": "at right angles to c", "isotope": "27Al", "quadrupole_coupling_size_MHz": 5.45, "highest_NQR_line_MHz": 1.53}}}, "structure": {"cell": {"a": 7.771, "c": 4.54}, "sites": [["Hf", "2c", "1/3", "2/3", 0.25], ["Ti", "6h", 0.0126, 0.2279, 0.25], ["Al", "6h", 0.4625, 0.3829, 0.25]], "relaxed_in": "r²SCAN", "starting_structure": "a calculated one from the Alexandria database"}, "ground_state": {"method": "r²SCAN", "program": "dft", "energy_above_hull_meV_per_atom": 64, "magnetic_order": "none"}, "notes_on_the_results": {"notes": ["By Löwdin's projections, Al's p orbital along the axis of Vzz holds 0.78 electrons, and the two across it 0.84 each on average. These counts move charge from anions to cations, so they compare only between sites with like neighbours, and to about 0.03 electron. In our tests an imbalance of under 0.2 electron followed the gradient poorly.", "At Hf and Ti, a coarser mesh of k-points may change the gradient by up to a quarter, or by 0.04 × 10²¹ V/m² where it is small."]}, "run_times": {"this_property": ["r²SCAN single point with electric field gradients, 2 runs (14 atoms): 9 s (539 k-points) and 12 s (896 k-points) on 16 vCPUs (AMD EPYC).", "r²SCAN single point (14 atoms, 539 k-points): 15 s on 16 vCPUs (AMD EPYC).", "Together these used 9.6 vCPU-minutes."]}}